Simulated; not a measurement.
{"formula": "SiC", "space_group": "P6_3mc", "property": "lattice thermal conductivity", "of": {"temperature_K": 600}, "method": {"name": "the phonons' Boltzmann equation with three-phonon, four-phonon and isotope scattering, and wave-like tunnelling between branches, on forces from r²SCAN", "program": "Our DFT code, phono3py 4.13 and FourPhonon 1.3, with our own scripts for the force constants", "known_error": "In our test of r²SCAN near 300 K on 44 crystals that are bonded in three dimensions, it lay typically 13% above single crystals' measured values and 50% above polycrystals', and one in ten was off by a factor of 2."}, "notes": ["The conductivity is a mean over directions, for the perfect lattice as it is at 0 K, whether or not that survives to this temperature.", "The force constants were fitted to the forces in 108 randomly displaced supercells, with Born charges found by perturbation theory in our DFT code with r²SCAN.", "The strongest bonds set the cubic forces' share, which says little of a loosely held atom.", "The carriers' medians are weighted by the heat that each mode carries, and that of the free path needn't be the product of the other two. These medians follow whichever modes still carry the heat, so more scattering can raise them.", "Branches are counted from the lowest at each wavevector.", "The phonons' mesh has 1,445 wavevectors, and a listed mode's share of the heat is that of all its equivalent wavevectors together. The modes nearest Γ also stand for the longer waves that the mesh misses, so their shares, and those of the lowest frequencies, depend on the mesh.", "The grains' walls are taken to scatter every phonon.", "Wavevectors q are in the reciprocal axes of the conventional cell.", "The remaining notes are on the crystal's structure and ground state.", "A crystal with this formula and space group has been made, but this one began from another, predicted structure, and needn't have the same arrangement of atoms.", "The gap in r²SCAN is typically 20 to 30% too narrow, by our tests."], "caution": "The crystal's structure or ground state is in some doubt; see the notes after the results.", "structure": {"cell": {"a": 3.078, "c": 10.076}, "sites": [["Si", "2a", 0, 0, 0], ["Si", "2b", "1/3", "2/3", 0.25], ["C", "2a", 0, 0, 0.1874], ["C", "2b", "1/3", "2/3", 0.4381]], "relaxed_in": "r²SCAN", "starting_structure": "a calculated one from the Alexandria database"}, "values": {"conductivity_W_per_m_K": 140, "conductivity_by_axis_W_per_m_K": {"a": 160, "b": 160, "c": 120}, "isotopically_pure_conductivity_W_per_m_K": 150, "conductivity_in_100_nm_grains_W_per_m_K": 63, "lattice_thermal_diffusivity_mm2_per_s": 43, "isochoric_heat_capacity_MJ_per_m3_K": 3.33, "heat_carriers": {"median_free_path_nm": 140, "median_speed_km_per_s": 7.0, "median_lifetime_ps": 17, "percent_of_heat_capacity_that_carries_half_the_heat": 1.9}, "frequency_below_which_heat_is_carried_cm-1": {"50%": 203, "90%": 400}, "percent_of_heat_by_frequency_cm-1": {"0 to 50": 3, "50 to 100": 15, "100 to 150": 14, "150 to 200": 17, "200 to 250": 9, "250 to 300": 14, "300 to 350": 11, "350 to 400": 6, "400 to 450": 4, "450 to 500": 2, "over 500": 4}, "percent_of_heat_by_branch": {"1": 24, "2": 21, "3": 18, "4": 7, "5": 8, "6": 4, "7 to 24": 19}, "modes_that_carry_the_most_heat": [{"branch": 1, "at": "q = (1/17, 0, 0)", "equivalent_wavevectors": 6, "frequency_cm-1": 54, "speed_km_per_s": 7.3, "lifetime_ps": 310, "percent_of_heat": 4.4}, {"branch": 3, "at": "q = (1/17, 0, 1/5)", "equivalent_wavevectors": 12, "frequency_cm-1": 118, "speed_km_per_s": 12, "lifetime_ps": 65, "percent_of_heat": 4.1}, {"branch": 2, "at": "q = (1/17, 0, 0)", "equivalent_wavevectors": 6, "frequency_cm-1": 58, "speed_km_per_s": 7.7, "lifetime_ps": 260, "percent_of_heat": 4.0}, {"branch": 1, "at": "q = (1/17, 0, 1/5)", "equivalent_wavevectors": 12, "frequency_cm-1": 75, "speed_km_per_s": 7.5, "lifetime_ps": 98, "percent_of_heat": 2.5}, {"branch": 3, "at": "q = (1/17, 0, 0)", "equivalent_wavevectors": 6, "frequency_cm-1": 95, "speed_km_per_s": 13, "lifetime_ps": 42, "percent_of_heat": 1.8}, {"branch": 3, "at": "q = (1/17, 1/17, 1/5)", "equivalent_wavevectors": 12, "frequency_cm-1": 174, "speed_km_per_s": 11, "lifetime_ps": 37, "percent_of_heat": 1.8}, {"branch": 1, "at": "q = (0, 0, 1/5)", "equivalent_wavevectors": 2, "frequency_cm-1": 48, "speed_km_per_s": 7.2, "lifetime_ps": 360, "percent_of_heat": 1.6}, {"branch": 2, "at": "q = (0, 0, 1/5)", "equivalent_wavevectors": 2, "frequency_cm-1": 48, "speed_km_per_s": 7.2, "lifetime_ps": 360, "percent_of_heat": 1.6}], "heat_capacity_weighted_anharmonic_linewidth_percent_of_frequency": 0.36, "cubic_forces_at_classical_thermal_displacements_percent_of_harmonic": 14, "four_phonon_percent_of_heat_carrying_phonons_scattering": 3, "tunnelling_percent_of_conductivity": 0}, "ground_state": {"method": "r²SCAN", "program": "our DFT code", "energy_above_hull_meV_per_atom": 0, "magnetic_order": "none"}, "notes_on_the_results": {"notes": ["The conductivity would be 4% higher without four-phonon scattering, and 4% lower in the relaxation-time approximation.", "Our own correction for the longest sound waves, which phono3py's mesh samples poorly, gives 9% of the conductivity.", "A separate calculation of its harmonic spectrum, by frozen waves, found no imaginary mode at its own wavevectors.", "The remaining notes are on the crystal's structure and ground state.", "Another structure of this formula is level with the crystal within the error of its estimate. The estimate rests on a stored DFT result in VASP's r²SCAN, shifted by a fit to the scale of our DFT code's r²SCAN. Only the shift depends on a structure that a learned potential relaxed."]}, "run_times": {"this_property": ["Drawing of randomly displaced supercells: 1 s on 4 vCPUs (Intel Xeon).", "Our DFT code, r²SCAN single point, 82 runs: from 4 s (24 atoms, 18 k-points) to 15 s (32 atoms, 24 k-points) on 4 vCPUs, summing to 13 min.", "Our DFT code, r²SCAN single point, 30 runs: from 3 s (24 atoms, 75 k-points) to 13 s (40 atoms, 24 k-points) on 16 vCPUs, summing to 3.3 min.", "Our DFT code, r²SCAN DFPT permittivity and Born charges with their ground state (8 atoms, 192 k-points, 256-point k-mesh for the field's response in a reduced basis): 39 s on 4 vCPUs (AMD EPYC).", "phono3py and FourPhonon, phonon Boltzmann transport with three-phonon scattering and randomly sampled four-phonon processes, after a fit of force constants to given forces (8 atoms, 1,445 three-phonon q-points): 3.2 min on 16 vCPUs (AMD EPYC).", "Together these used 2.6 vCPU-hours."]}}